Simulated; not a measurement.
{"formula": "Sc3Au2Ga4", "space_group": "C2/m", "property": "surface energy and work function", "of": {"face": "(0 1 0)", "termination": "Sc3Au2Ga4, with Sc3Au2Ga4 at 2.19 Å beneath it as cut"}, "method": {"name": "r²SCAN on a slab", "program": "dft", "known_error": "In our r²SCAN tests, work functions were 0.2 eV too low on average and up to 0.7 (37 faces of 16 crystals), and five elements' mean surface energies within 21% of measurement; compounds' are untested."}, "notes": ["The surface stress is rough: in our test on one face of a metal, it went from 0.8 to 1.9 N/m with the mesh and the thickness.", "The cut breaks 21.4 Sc–Ga (2.93 to 3.17 Å), 10.7 Sc–Au (2.98 to 3.02 Å), 5.3 Au–Ga (2.54 Å) and 2.7 Ga–Ga (2.54 Å) bonds per nm², for the two new faces together.", "The slab is bare and stoichiometric. A learned potential (PET-OMat) chose its cut and starting positions, from which r²SCAN relaxed it. A reconstruction may have been missed, and no other thickness was tried.", "The values leave out spin–orbit coupling."], "values": {"surface_energy_J_per_m2": 1.44, "work_function_eV": 4.34, "tensile_surface_stress_averaged_over_directions_N_per_m": 1.8, "outer_atoms_move_out_from_slab_middle_A": {"Ga": 0.19, "Au": -0.07, "Sc": {"least": -0.21, "greatest": -0.08}}}, "structure": {"cell": {"a": 10.125, "b": 4.373, "c": 8.155, "beta": 115.04}, "sites": [["Sc", "2a", 0, 0, 0], ["Sc", "4i", 0.3287, 0, 0.342], ["Au", "4i", 0.3936, 0, 0.7267], ["Ga", "4i", 0.0284, 0, 0.3652], ["Ga", "4i", 0.2543, 0, 0.9227]], "relaxed_in": "r²SCAN", "starting_structure": "a calculated one from the Alexandria database", "slab": {"atoms": 45, "thickness_A": 10.9, "surface_cell": {"a": 8.16, "b": 9.96, "gamma": 67.1}}}, "ground_state": {"method": "r²SCAN", "program": "dft", "energy_above_hull_meV_per_atom": 16, "magnetic_order": "none"}, "run_times": {"this_property": ["The learned potential PET-OMat, first guess at the structure, which DFT may not use (9 atoms): 7 s on 4 vCPUs (AMD EPYC).", "The learned potential PET-OMat, screening and relaxations of candidate slabs, 3 runs (at most 112 atoms): from 46 s (1 face) to 5.0 min (16 faces) on 16 vCPUs (AMD EPYC), summing to 6.8 min.", "r²SCAN relaxation in a fixed cell, 3 runs (cell with vacuum): from 28 s (18 atoms, 81 k-points, 5 steps) to 2.5 min (45 atoms, 20 k-points, 6 steps) on 16 vCPUs (Intel Xeon), summing to 4.7 min.", "r²SCAN single point, 6 runs: from 17 s (18 atoms, 169 k-points, cell with vacuum) to 2.3 min (45 atoms, 42 k-points, cell with vacuum) on 16 vCPUs, summing to 7.6 min.", "Together these used 5.1 vCPU-hours.", "These runs were for 3 cuts of its faces together."]}}